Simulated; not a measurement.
{"material": "amorphous SiO₂/largely crystalline HfO₂ with an oxide layer of 75% Pa and 25% V", "family": "dipole layers between amorphous silica and largely crystalline hafnia", "design": {"dopant": "V", "codopant": "Pa", "share": 75}, "added_cations_1e14_per_cm2": {"Pa": 5.44, "V": 1.81}, "method": "Learned potentials made this structure. NEP89 quenched the two films, and PET-MAD relaxed them, and then, with every mass set to 25 u, melted the middle of the stack at 5000 K, held it at 3200 K for 4.5 ps, cooled it to 1400 K in 9 ps and then to 100 K, and relaxed it. r²SCAN at 500 eV (PAW, Γ point, dipole correction) then relaxed it for up to 12 steps, towards 0.12 eV/Å. Atoms tagged 0 stayed where the potentials put them, and those tagged 2 moved as one body. The undoped stacks' and crystalline oxides' values were calculated beforehand in the DFT code, with the same PAW files. A threshold shift is the vacuum step of a blank, which is the same stack with a layer of HfO₂, less this stack's.", "check_against_measurements": "This method missed its check: for six elements, differences between mean shifts were 0.32 V off, where 0.25 was allowed and predicting no change gives 0.44. That supports a large change's direction, and not its size. The other quantities are unchecked. No measured shift was compared for Pa. No measured shift was compared for V.", "limits": "There is no silicon channel, gate metal or fixed charge, and the layer was put at the interface by hand. The potentials have no explicit long-range electrostatics. PET-MAD's energies favour large dipoles more than r²SCAN's do, so it probably exaggerates differences between layers. The slab's free faces can set its gap. The melt's height is fixed by an assumed volume for each oxide, which the added thickness mostly repeats.", "note": "This is one small glass. Its step scatters from glass to glass by 0.6 to 1.2 V, depending on the layer, so only the mean of many is a prediction. A state's shares are as the DFT code divides it among the atoms, and another division would give other shares.", "zero_of_the_shifts": "The blank only adds HfO₂ to HfO₂, which should shift nothing, yet its vacuum step lies 0.26 ± 0.05 V from that of the stack with no layer, for an unknown cause. So the zero of these shifts is unsure by about that much, and those from the blank were mostly more negative than the measured ones.", "threshold_shift_of_all_cells_V": {"mean": -0.267, "standard_error": 0.06, "cells": 127, "mean_from_the_stack_with_no_layer": -0.001}, "r2SCAN": {"vacuum_step_hafnia_less_silica_eV": -0.829, "slab_gap_eV": 2.758, "highest_filled_state_shares": {"O": 0.94, "Si": 0.0, "Hf": 0.04, "Pa": 0.02, "V": 0.0}, "lowest_empty_state_shares": {"O": 0.1, "Si": 0.0, "Hf": 0.01, "Pa": 0.87, "V": 0.03}, "threshold_shift_V": -0.273, "largest_force_left_eV_per_angstrom": 0.076, "dopants": {"Pa": {"effective_coordination_number": 5.92, "oxygen_bond_angstrom": 2.214, "share_of_its_oxygens_on_Si": 0.07, "share_of_its_oxygens_on_Hf": 0.63}, "V": {"effective_coordination_number": 3.84, "oxygen_bond_angstrom": 1.706, "share_of_its_oxygens_on_Si": 0.38, "share_of_its_oxygens_on_Hf": 0.25}}, "Si_O_Si_bridges": 44, "oxygens_on_one_Si": 8, "O_O_bonds": 0}, "structure_from_the_learned_potentials": {"cell_angstrom": [10.5, 10.5, 30.0], "elements": "O Si O Si O O Si Si O Si O Si O O O O Si O O O O Si Si O O O Si O O O O O Si O O O O Si O O O O Si O O Si Si Si O O O Si O O Si O O O O O O Si Si O O O O O Si Si Si Si O O O O O Hf O Hf O Hf O O O O Hf O O O Hf O O O Hf Hf O O O O O Hf O O O Hf O O O O O Hf Hf Hf Hf Hf Hf O O Hf O O O O Hf Hf O Hf O O Hf O Hf O O O O Hf Hf Hf O O O O Pa O O O O O O O O O V O O V O Pa O O O Pa O Pa O O O Pa O Pa", "tags": "1100011110000011101010000110011010101000100101000000110010011111111111001212111211112212122112111112212212221221121221222122121222221111221212111111111111111111111111111111", "positions_angstrom": [[3.086, 8.611, 10.966], [7.07, 2.391, 11.329], [5.775, 4.204, 5.618], [0.482, 7.724, 6.262], [7.397, 4.171, 7.628], [2.675, 3.372, 9.972], [5.726, 10.431, 10.801], [4.395, 7.999, 11.729], [6.743, 3.61, 12.307], [7.151, 4.893, 6.182], [1.87, 5.605, 8.497], [2.647, 4.184, 8.508], [4.549, 8.046, 6.52], [10.038, 4.964, 7.493], [7.016, 2.703, 9.734], [7.48, 5.539, 10.32], [6.309, 6.567, 9.896], [0.224, 9.252, 5.717], [7.31, 7.84, 9.933], [6.677, 8.81, 7.632], [3.102, 8.395, 19.534], [1.114, 0.074, 6.17], [10.056, 5.0, 5.862], [2.691, 8.866, 8.423], [0.391, 0.531, 7.538], [0.373, 8.137, 13.771], [9.232, 4.893, 15.638], [0.072, 7.45, 7.837], [1.223, 1.496, 5.389], [10.106, 5.781, 9.981], [0.69, 2.318, 11.508], [8.544, 4.627, 5.358], [3.059, 9.748, 9.772], [0.797, 4.043, 5.382], [8.132, 7.561, 18.747], [3.434, 2.932, 5.673], [7.076, 10.306, 9.925], [5.918, 7.465, 7.151], [4.088, 4.281, 7.772], [10.306, 6.548, 5.38], [4.106, 7.424, 13.198], [8.363, 1.619, 7.723], [0.286, 5.98, 8.518], [8.721, 5.373, 12.46], [2.669, 10.062, 6.223], [7.448, 4.699, 13.268], [9.507, 0.617, 8.346], [7.537, 9.067, 8.978], [5.611, 6.534, 8.443], [2.092, 7.518, 6.21], [8.942, 9.605, 8.45], [4.738, 3.371, 6.576], [10.234, 10.369, 12.058], [9.85, 1.165, 9.775], [7.131, 2.637, 8.113], [1.788, 3.089, 7.635], [9.278, 7.635, 11.474], [5.706, 2.26, 7.346], [6.842, 6.506, 6.214], [6.171, 5.657, 13.611], [4.571, 10.33, 9.662], [9.939, 1.305, 11.352], [4.866, 6.38, 14.252], [5.093, 6.757, 10.93], [5.893, 1.303, 11.605], [2.218, 0.608, 10.149], [5.463, 9.228, 11.861], [3.044, 2.017, 12.325], [2.21, 2.099, 10.927], [8.889, 6.098, 11.027], [1.808, 2.898, 5.998], [3.081, 8.616, 6.858], [5.501, 0.186, 20.871], [2.008, 9.132, 24.638], [8.933, 8.008, 20.988], [5.508, 9.13, 24.634], [1.981, 5.929, 20.874], [9.15, 9.326, 19.483], [9.09, 0.216, 21.002], [3.759, 2.732, 24.2], [2.05, 0.515, 21.035], [3.64, 2.492, 20.793], [7.553, 10.459, 18.933], [5.35, 9.079, 17.367], [3.761, 4.202, 22.81], [7.261, 4.201, 22.819], [7.241, 6.659, 20.479], [2.017, 6.689, 24.583], [3.822, 4.448, 19.551], [0.258, 4.205, 22.822], [7.258, 2.728, 24.205], [9.037, 2.693, 20.595], [3.321, 1.719, 19.069], [9.008, 6.688, 24.59], [3.906, 6.498, 20.208], [1.819, 4.351, 18.934], [2.21, 3.874, 17.03], [2.819, 10.113, 17.442], [1.756, 3.219, 20.746], [2.012, 3.881, 24.63], [7.263, 1.476, 22.619], [8.968, 4.065, 19.062], [3.767, 6.73, 22.624], [0.251, 1.479, 22.624], [5.397, 1.122, 17.94], [5.511, 5.319, 23.107], [0.256, 9.45, 22.825], [7.262, 6.728, 22.628], [0.427, 9.588, 16.529], [3.757, 9.45, 22.818], [9.007, 3.879, 24.638], [0.065, 6.715, 20.548], [2.013, 5.581, 16.016], [3.76, 7.981, 24.211], [1.815, 8.25, 17.727], [0.258, 7.984, 24.218], [9.009, 5.32, 23.114], [0.378, 2.765, 18.642], [5.51, 1.436, 24.57], [7.259, 7.98, 24.214], [3.758, 1.475, 22.619], [2.535, 6.271, 18.092], [7.261, 9.448, 22.82], [5.51, 6.686, 24.584], [0.383, 1.599, 20.486], [0.257, 2.732, 24.208], [0.094, 0.287, 18.874], [5.51, 0.064, 23.101], [0.261, 6.731, 22.633], [9.007, 9.132, 24.642], [2.007, 0.068, 23.107], [5.506, 3.878, 24.631], [9.715, 8.209, 15.584], [5.666, 2.766, 20.318], [8.971, 5.431, 20.954], [5.522, 5.629, 21.094], [2.007, 1.44, 24.575], [9.007, 0.068, 23.108], [7.328, 1.486, 20.378], [2.012, 5.321, 23.108], [5.437, 5.62, 17.256], [9.005, 1.437, 24.581], [0.611, 7.069, 16.529], [6.269, 2.891, 16.386], [6.72, 7.279, 17.18], [0.083, 5.362, 19.036], [8.527, 1.884, 11.846], [9.029, 4.189, 17.056], [1.153, 1.563, 14.864], [8.19, 4.157, 14.589], [7.22, 5.104, 19.065], [9.213, 1.284, 16.374], [3.682, 5.491, 14.863], [8.077, 8.974, 16.568], [9.749, 8.791, 12.722], [3.761, 1.49, 15.126], [5.603, 7.589, 19.574], [2.64, 1.282, 13.958], [2.963, 7.971, 15.945], [7.162, 0.86, 16.798], [8.594, 6.458, 15.745], [7.576, 2.491, 18.57], [2.778, 10.113, 13.779], [4.292, 10.133, 19.127], [8.558, 9.002, 13.839], [4.247, 9.471, 15.45], [0.369, 8.178, 19.195], [5.973, 0.015, 15.155], [5.563, 7.491, 15.255], [0.698, 1.201, 16.967], [0.291, 4.9, 15.168], [5.577, 3.629, 18.118]]}, "structure_after_r2SCAN": {"cell_angstrom": [10.5, 10.5, 30.0], "elements": "O Si O Si O O Si Si O Si O Si O O O O Si O O O O Si Si O O O Si O O O O O Si O O O O Si O O O O Si O O Si Si Si O O O Si O O Si O O O O O O Si Si O O O O O Si Si Si Si O O O O O Hf O Hf O Hf O O O O Hf O O O Hf O O O Hf Hf O O O O O Hf O O O Hf O O O O O Hf Hf Hf Hf Hf Hf O O Hf O O O O Hf Hf O Hf O O Hf O Hf O O O O Hf Hf Hf O O O O Pa O O O O O O O O O V O O V O Pa O O O Pa O Pa O O O Pa O Pa", "tags": "1100011110000011101010000110011010101000100101000000110010011111111111001212111211112212122112111112212212221221121221222122121222221111221212111111111111111111111111111111", "positions_angstrom": [[3.112, 8.626, 10.969], [7.096, 2.39, 11.331], [5.775, 4.204, 5.618], [0.482, 7.724, 6.262], [7.397, 4.171, 7.628], [2.689, 3.38, 9.963], [5.741, 10.45, 10.774], [4.428, 8.022, 11.72], [6.784, 3.603, 12.323], [7.151, 4.893, 6.182], [1.87, 5.605, 8.497], [2.647, 4.184, 8.508], [4.549, 8.046, 6.52], [10.038, 4.964, 7.493], [7.032, 2.712, 9.734], [7.484, 5.542, 10.324], [6.312, 6.566, 9.897], [0.224, 9.252, 5.717], [7.314, 7.838, 9.924], [6.677, 8.81, 7.632], [3.392, 8.371, 19.376], [1.114, 0.074, 6.17], [10.056, 5.0, 5.862], [2.691, 8.866, 8.423], [0.391, 0.531, 7.538], [0.486, 8.136, 13.7], [9.385, 4.94, 15.553], [0.072, 7.45, 7.837], [1.223, 1.496, 5.389], [10.117, 5.784, 9.971], [0.722, 2.314, 11.505], [8.544, 4.627, 5.358], [3.069, 9.753, 9.766], [0.797, 4.043, 5.382], [8.375, 7.508, 18.63], [3.434, 2.932, 5.673], [7.085, 10.322, 9.9], [5.918, 7.465, 7.151], [4.088, 4.281, 7.772], [10.306, 6.548, 5.38], [4.221, 7.482, 13.217], [8.363, 1.619, 7.723], [0.286, 5.98, 8.518], [8.815, 5.309, 12.406], [2.669, 10.062, 6.223], [7.539, 4.695, 13.24], [9.507, 0.617, 8.346], [7.537, 9.067, 8.978], [5.611, 6.534, 8.443], [2.092, 7.518, 6.21], [8.942, 9.605, 8.45], [4.738, 3.371, 6.576], [10.277, 10.357, 12.015], [9.866, 1.182, 9.763], [7.131, 2.637, 8.113], [1.788, 3.089, 7.635], [9.262, 7.63, 11.483], [5.706, 2.26, 7.346], [6.842, 6.506, 6.214], [6.313, 5.727, 13.537], [4.581, 10.336, 9.644], [9.968, 1.308, 11.338], [5.005, 6.398, 14.217], [5.088, 6.764, 10.92], [5.912, 1.31, 11.596], [2.229, 0.615, 10.124], [5.51, 9.234, 11.818], [3.118, 2.014, 12.267], [2.232, 2.102, 10.904], [8.906, 6.09, 11.01], [1.808, 2.898, 5.998], [3.081, 8.616, 6.858], [5.694, 0.194, 20.765], [2.234, 9.139, 24.524], [9.153, 7.993, 20.864], [5.734, 9.136, 24.52], [2.226, 5.919, 20.749], [9.378, 9.291, 19.359], [9.324, 0.193, 20.879], [3.985, 2.739, 24.087], [2.298, 0.503, 20.908], [3.869, 2.505, 20.696], [7.75, 10.411, 18.864], [5.576, 9.143, 17.246], [3.987, 4.209, 22.696], [7.487, 4.207, 22.705], [7.495, 6.612, 20.364], [2.243, 6.696, 24.469], [4.055, 4.408, 19.401], [0.484, 4.212, 22.708], [7.484, 2.734, 24.091], [9.27, 2.671, 20.507], [3.551, 1.71, 18.957], [9.234, 6.695, 24.476], [4.106, 6.449, 20.022], [2.05, 4.308, 18.798], [2.282, 3.858, 16.858], [3.045, 10.108, 17.318], [1.986, 3.207, 20.634], [2.238, 3.887, 24.516], [7.489, 1.482, 22.505], [9.233, 4.028, 18.969], [3.993, 6.737, 22.51], [0.477, 1.486, 22.51], [5.671, 1.13, 17.927], [5.737, 5.326, 22.993], [0.482, 9.457, 22.711], [7.488, 6.735, 22.514], [0.655, 9.562, 16.464], [3.983, 9.457, 22.704], [9.233, 3.886, 24.524], [0.305, 6.696, 20.445], [2.149, 5.588, 15.889], [3.986, 7.988, 24.097], [2.042, 8.23, 17.638], [0.484, 7.99, 24.104], [9.235, 5.327, 23.0], [0.6, 2.722, 18.553], [5.736, 1.443, 24.456], [7.485, 7.987, 24.101], [3.984, 1.482, 22.505], [2.752, 6.228, 17.984], [7.487, 9.454, 22.706], [5.736, 6.693, 24.47], [0.614, 1.568, 20.39], [0.483, 2.739, 24.094], [0.346, 0.254, 18.775], [5.736, 0.071, 22.987], [0.487, 6.738, 22.519], [9.233, 9.138, 24.528], [2.233, 0.074, 22.993], [5.732, 3.885, 24.517], [9.91, 8.207, 15.546], [5.913, 2.768, 20.231], [9.183, 5.42, 20.826], [5.735, 5.687, 20.97], [2.233, 1.447, 24.461], [9.233, 0.074, 22.994], [7.557, 1.455, 20.289], [2.238, 5.328, 22.994], [5.785, 5.458, 17.03], [9.231, 1.444, 24.468], [0.772, 7.05, 16.501], [6.594, 2.715, 16.284], [6.866, 7.272, 17.158], [0.334, 5.325, 18.961], [8.55, 1.866, 11.843], [9.294, 4.224, 16.972], [1.246, 1.463, 14.703], [8.303, 4.195, 14.56], [7.445, 5.032, 18.958], [9.488, 1.247, 16.395], [3.832, 5.454, 14.758], [8.331, 9.051, 16.555], [9.813, 8.787, 12.692], [3.829, 1.378, 15.098], [5.861, 7.408, 19.214], [2.743, 1.218, 13.865], [3.128, 7.919, 15.869], [7.393, 0.725, 16.7], [8.735, 6.497, 15.714], [7.827, 2.455, 18.476], [2.955, 10.06, 13.639], [4.504, 10.184, 19.005], [8.663, 9.005, 13.845], [4.397, 9.46, 15.338], [0.618, 8.161, 19.123], [6.144, -0.023, 15.06], [5.689, 7.502, 15.235], [0.961, 1.169, 16.892], [0.415, 5.004, 14.99], [5.922, 3.564, 18.023]]}, "run_times": ["melt and quench of 2 cells with the learned potential PET-MAD, 64 runs (172 atoms): 1,989 to 6,439 s each on 4 vCPUs (AMD EPYC, Intel Xeon).", "r²SCAN relaxation, 128 runs (172 atoms): 423 to 2,079 s each on 16 vCPUs (AMD EPYC, Intel Xeon).", "HSE06 single point, 4 runs (172 atoms): 623 to 1,666 s each on 16 vCPUs (AMD EPYC, Intel Xeon)."]}